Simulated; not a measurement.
{"material": "Os(0001) on N-ended TaN(11−21) (ε-TaN structure)", "family": "metal films on conducting carbides and nitrides", "design": {"metal": "Os(0001)", "substrate": "epsilon-TaN(11-21):N"}, "interface": "Os(0001) on N-ended TaN(11−21) (ε-TaN structure)", "metal_structure": "hcp", "model": "A clean film on a clean face, at 0 K. It is strained to a common cell with at least six of its atoms to a layer, and never to a smaller one or a multiple of that, even where the two lattices match, so it usually meets the face at many different sites. The work of adhesion is the work to part them, or twice the metal's surface energy if that is less. The contact angle follows from it by the Young–Dupré equation.", "method": "r²SCAN+rVV10 with PAW at 450 eV, in the DFT code. The learned potential PET-MAD searched for the face's reconstruction and the film's placing, and DFT relaxed the lowest that it found, with the ceramic's lower half held and the film's outer layers rigid. There is no dipole correction. Each material's crystal and surface energy, and an insulator's band edges, were calculated once beforehand, and aren't among this design's timed runs.", "check_against_measurements": {"summary": "The work of adhesion was compared with published wetting, mostly read at second hand (Samsonov 1980, Xiao 1996, Nicholas 1998, Frage 2002, and others). Nearly all is of liquid drops, whose works were divided by 0.78, the median ratio of the liquids' measured tensions to the calculated surface energies. Only six pairs on these crystals were scored, too few for a verdict. Changes between Ag, Cu, Co and Ni on TiN were 0.89 J/m² off, against 1.68 for predicting none. The one change of substrate was 2.7 J/m² off, against a single doubtful angle for Co on ZrN, so the least change is supported only for a change of metal. On TiN and TiC, Ag, Cu, Co and Sn came out 0.5 to 1.2 J/m² too high. Pairs that reacted in the laboratory or were disputed were left out, though some are allowed here, such as Co on TiC. The angle was not scored, and the height is unchecked. Those six are all on the rock salt structure. Two that were found later, Cu on Mo₂C and Ag on Ti₂SnC, were missed by 0.1 and 0.2 J/m². The second was calculated to wet fully, so its value is just twice silver's surface energy. The other structures are unchecked, as are films of Sb, Bi and compounds.", "properties": {"work of adhesion": {"bar": "missed, with an error in a change of 1.30 J/m² where at most 0.45 was allowed, on 4 independent changes where 8 were needed", "least_change_taken_as_resolved": "1.5 J/m²"}}}, "known_limit": "The work to part is the strained film's, while the metal's surface energy is the unstrained one. The contact angle, the cap on the work of adhesion and any interface energy therefore mix the two, and may be biased where the strain changes the film's area by over 5%, as it does in this cell. The size of that bias wasn't calculated.", "warnings": ["This face's ending names its highest atoms, or an ionic crystal's highest cation, which needn't make up its whole outer plane."], "work_of_adhesion_J_per_m2": 3.12, "work_to_part_J_per_m2": 3.12, "work_to_part_before_sides_relax_J_per_m2": 4.18, "work_to_part_by_PET_MAD_J_per_m2": 2.37, "given_back_as_sides_relax_J_per_m2": {"film": 0.46, "ceramic": 0.59}, "contact_angle_degrees": 98, "metal_surface_energy_J_per_m2": 3.64, "ceramic_surface_energy_mean_of_both_faces_J_per_m2": 3.29, "first_layer_above_highest_ceramic_atom_angstrom": 1.36, "first_layer_to_nearest_ceramic_atom": {"Os–Ta": {"least_angstrom": 2.5, "mean_angstrom": 2.93, "film_atoms": 12, "film_atoms_near_the_least": 6, "near_means_within_angstrom": 0.35}, "Os–N": {"least_angstrom": 2.03, "mean_angstrom": 2.58, "film_atoms": 12, "film_atoms_near_the_least": 7, "near_means_within_angstrom": 0.35}}, "in_the_top_angstrom_of_a_cell_of_the_bare_face": "2 N and 1 Ta", "area_angstrom2": 70.0, "film_principal_strains": [-0.0491, -0.0497], "angle_as_laid_between_film_shortest_in_plane_bond_and_face_shortest_repeat_degrees": 10.9, "k_mesh": [3, 3, 1], "crystals": ["TaN is indexed in P-62m, with a = 5.189 Å, c = 2.904 Å, as DFT relaxed it. It started from the Crystallography Open Database's entry 2106407, which PET-MAD relaxed first."], "structure_relaxed_by_PET_MAD": {"cell_angstrom": [[-5.101, 5.886, 0.0], [-6.792, -5.886, 0.0], [0.0, 0.0, 28.084]], "elements": ["Ta", "Ta", "N", "N", "N", "N", "N", "N", "Ta", "Ta", "Ta", "Ta", "Ta", "Ta", "N", "N", "N", "N", "N", "N", "Ta", "Ta", "Ta", "Ta", "Ta", "Ta", "N", "N", "N", "N", "N", "N", "Ta", "Ta", "Ta", "Ta", "Ta", "Ta", "N", "N", "N", "N", "N", "N", "Ta", "Ta", "Ta", "Ta", "Ta", "Ta", "N", "N", "N", "N", "N", "N", "Ta", "Ta", "Ta", "Ta", "Os", "Os", "Os", "Os", "Os", "Os", "Os", "Os", "Os", "Os", "Os", "Os", "Os", "Os", "Os", "Os", "Os", "Os", "Os", "Os", "Os", "Os", "Os", "Os", "Os", "Os", "Os", "Os", "Os", "Os", "Os", "Os", "Os", "Os", "Os", "Os", "Os", "Os", "Os", "Os", "Os", "Os", "Os", "Os", "Os", "Os", "Os", "Os"], "positions_angstrom": [[-6.939, 1.4, 13.642], [-7.759, -4.516, 13.727], [-4.582, -1.672, 13.687], [-3.909, 4.297, 13.584], [-8.311, -2.651, 14.096], [-6.798, 3.192, 14.623], [-2.242, -0.108, 13.184], [-8.196, -0.082, 13.178], [-5.879, 4.244, 13.094], [-6.68, -1.612, 13.194], [-10.177, 0.341, 13.064], [-4.247, 0.284, 13.296], [-3.727, -2.631, 12.151], [-2.83, 3.256, 12.252], [-5.967, 0.064, 11.872], [-6.836, -5.814, 11.777], [-7.052, 3.896, 11.326], [-7.853, -2.005, 11.363], [-9.66, 1.588, 11.373], [-3.703, 1.592, 11.478], [-5.767, 2.11, 11.153], [-6.629, -3.768, 11.134], [-8.024, 0.128, 11.105], [-2.114, 0.15, 11.127], [-5.091, -0.986, 10.279], [-4.247, 4.901, 10.222], [-7.408, 1.687, 9.768], [-1.462, 1.687, 9.768], [-3.323, -0.333, 9.424], [-9.269, -0.333, 9.424], [-5.99, -2.645, 9.424], [-5.144, 3.241, 9.424], [-9.493, 1.805, 9.216], [-3.546, 1.805, 9.216], [-7.229, 3.767, 9.216], [-8.074, -2.119, 9.216], [-6.525, 0.669, 8.24], [-7.37, -5.217, 8.24], [-3.699, -2.589, 7.776], [-9.646, -2.589, 7.776], [-5.583, -4.575, 7.514], [-4.737, 1.311, 7.514], [-1.468, -1.012, 7.514], [-7.414, -1.012, 7.514], [-5.8, -2.434, 7.27], [-4.955, 3.452, 7.27], [-3.557, -0.493, 7.268], [-9.503, -0.493, 7.268], [-7.876, 2.227, 6.273], [-8.721, -3.659, 6.273], [-5.188, -0.877, 5.946], [-4.342, 5.009, 5.946], [-6.117, 2.947, 5.5], [-6.962, -2.939, 5.5], [-8.841, 0.586, 5.503], [-2.894, 0.586, 5.503], [-5.856, -4.749, 5.502], [-5.01, 1.137, 5.502], [-1.259, -0.765, 5.502], [-7.205, -0.765, 5.502], [-4.407, -1.748, 15.866], [-6.978, -2.26, 15.905], [-0.831, 1.099, 16.22], [-3.484, 0.706, 16.006], [-6.101, 0.191, 15.9], [-8.729, -0.223, 16.059], [-2.65, 3.098, 15.99], [-5.244, 2.616, 15.937], [-7.894, 2.157, 16.035], [-5.272, -4.168, 15.227], [-4.347, 5.016, 15.406], [-1.806, -1.25, 16.048], [-3.275, -0.795, 18.161], [-5.81, -1.289, 18.087], [-6.636, -3.708, 18.278], [-2.42, 1.674, 18.229], [-4.96, 1.169, 18.132], [-7.508, 0.686, 18.171], [-8.365, -1.764, 18.162], [-4.118, 3.642, 18.106], [-6.652, 3.138, 18.172], [-4.138, -3.239, 18.211], [-10.079, 0.202, 18.21], [-0.707, -0.32, 18.296], [-4.4, -1.764, 20.429], [-6.948, -2.255, 20.429], [-1.004, 1.178, 20.429], [-3.552, 0.688, 20.429], [-6.1, 0.198, 20.429], [-8.648, -0.293, 20.429], [-2.704, 3.14, 20.429], [-5.252, 2.65, 20.429], [-7.8, 2.16, 20.429], [-5.248, -4.217, 20.429], [-4.404, 5.102, 20.429], [-1.852, -1.274, 20.429], [-3.268, -0.784, 22.584], [-5.816, -1.274, 22.584], [-6.664, -3.726, 22.584], [-2.42, 1.669, 22.584], [-4.968, 1.178, 22.584], [-7.516, 0.688, 22.584], [-8.364, -1.764, 22.584], [-4.12, 3.631, 22.584], [-6.668, 3.14, 22.584], [-4.116, -3.236, 22.584], [-10.064, 0.198, 22.584], [-0.72, -0.293, 22.584]]}, "structure_relaxed_by_DFT": {"cell_angstrom": [[-5.101, 5.886, 0.0], [-6.792, -5.886, 0.0], [0.0, 0.0, 28.084]], "elements": ["Ta", "Ta", "N", "N", "N", "N", "N", "N", "Ta", "Ta", "Ta", "Ta", "Ta", "Ta", "N", "N", "N", "N", "N", "N", "Ta", "Ta", "Ta", "Ta", "Ta", "Ta", "N", "N", "N", "N", "N", "N", "Ta", "Ta", "Ta", "Ta", "Ta", "Ta", "N", "N", "N", "N", "N", "N", "Ta", "Ta", "Ta", "Ta", "Ta", "Ta", "N", "N", "N", "N", "N", "N", "Ta", "Ta", "Ta", "Ta", "Os", "Os", "Os", "Os", "Os", "Os", "Os", "Os", "Os", "Os", "Os", "Os", "Os", "Os", "Os", "Os", "Os", "Os", "Os", "Os", "Os", "Os", "Os", "Os", "Os", "Os", "Os", "Os", "Os", "Os", "Os", "Os", "Os", "Os", "Os", "Os", "Os", "Os", "Os", "Os", "Os", "Os", "Os", "Os", "Os", "Os", "Os", "Os"], "positions_angstrom": [[-6.962, 1.389, 13.587], [-7.704, -4.546, 13.679], [-4.613, -1.723, 13.635], [-3.912, 4.332, 13.563], [-8.348, -2.68, 13.996], [-6.968, 3.188, 14.522], [-2.239, -0.124, 13.165], [-8.219, -0.119, 13.177], [-5.859, 4.226, 13.084], [-6.68, -1.622, 13.149], [-10.164, 0.358, 13.159], [-4.26, 0.22, 13.329], [-3.714, -2.641, 12.104], [-2.814, 3.26, 12.235], [-5.97, 0.06, 11.865], [-6.817, -5.801, 11.821], [-7.05, 3.908, 11.295], [-7.861, -1.999, 11.334], [-9.666, 1.576, 11.368], [-3.702, 1.589, 11.454], [-5.764, 2.104, 11.142], [-6.631, -3.775, 11.125], [-8.04, 0.129, 11.099], [-2.116, 0.156, 11.122], [-5.104, -0.975, 10.249], [-4.255, 4.912, 10.233], [-7.408, 1.687, 9.768], [-1.462, 1.687, 9.768], [-3.323, -0.333, 9.424], [-9.269, -0.333, 9.424], [-5.99, -2.645, 9.424], [-5.144, 3.241, 9.424], [-9.493, 1.805, 9.216], [-3.546, 1.805, 9.216], [-7.229, 3.767, 9.216], [-8.074, -2.119, 9.216], [-6.525, 0.669, 8.24], [-7.37, -5.217, 8.24], [-3.699, -2.589, 7.776], [-9.646, -2.589, 7.776], [-5.583, -4.575, 7.514], [-4.737, 1.311, 7.514], [-1.468, -1.012, 7.514], [-7.414, -1.012, 7.514], [-5.8, -2.434, 7.27], [-4.955, 3.452, 7.27], [-3.557, -0.493, 7.268], [-9.503, -0.493, 7.268], [-7.876, 2.227, 6.273], [-8.721, -3.659, 6.273], [-5.188, -0.877, 5.946], [-4.342, 5.009, 5.946], [-6.117, 2.947, 5.5], [-6.962, -2.939, 5.5], [-8.841, 0.586, 5.503], [-2.894, 0.586, 5.503], [-5.856, -4.749, 5.502], [-5.01, 1.137, 5.502], [-1.259, -0.765, 5.502], [-7.205, -0.765, 5.502], [-4.589, -1.812, 15.856], [-7.166, -2.332, 15.681], [-1.164, 1.048, 16.152], [-3.701, 0.66, 15.94], [-6.27, 0.109, 15.893], [-8.832, -0.327, 15.99], [-2.86, 3.069, 15.983], [-5.42, 2.583, 15.866], [-8.008, 2.102, 15.967], [-5.45, -4.282, 15.843], [-4.527, 5.036, 15.386], [-2.002, -1.312, 16.002], [-3.468, -0.844, 18.101], [-6.011, -1.345, 18.115], [-6.836, -3.781, 18.186], [-2.615, 1.622, 18.193], [-5.157, 1.125, 18.089], [-7.7, 0.62, 18.108], [-8.556, -1.816, 18.125], [-4.313, 3.581, 18.09], [-6.846, 3.086, 18.134], [-4.325, -3.296, 18.095], [-10.258, 0.142, 18.097], [-0.902, -0.368, 18.228], [-4.591, -1.823, 20.332], [-7.139, -2.313, 20.332], [-1.195, 1.12, 20.332], [-3.743, 0.63, 20.332], [-6.291, 0.139, 20.332], [-8.839, -0.351, 20.332], [-2.895, 3.082, 20.332], [-5.443, 2.592, 20.332], [-7.991, 2.101, 20.332], [-5.438, -4.275, 20.332], [-4.595, 5.044, 20.332], [-2.042, -1.332, 20.332], [-3.458, -0.842, 22.488], [-6.007, -1.332, 22.488], [-6.855, -3.785, 22.488], [-2.611, 1.611, 22.488], [-5.159, 1.12, 22.488], [-7.707, 0.63, 22.488], [-8.555, -1.823, 22.488], [-4.311, 3.573, 22.488], [-6.859, 3.082, 22.488], [-4.306, -3.294, 22.488], [-10.255, 0.139, 22.488], [-0.91, -0.351, 22.488]]}, "run_times": ["search of a film's placings with PET-MAD (108 atoms): 77 s on 16 vCPUs (Intel Xeon).", "r²SCAN+rVV10 relaxation of a slab, 5 runs (48 to 108 atoms): 74 to 1,008 s each on 16 vCPUs (AMD EPYC, Intel Xeon)."]}